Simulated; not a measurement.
{"material": "amorphous B₁O₀.₆N₀.₆ on GaN", "family": "amorphous insulators on GaN and silicon carbide", "design": {"channel": "GaN", "host": "B", "guest": null, "share": 0.2, "nitrogen": 0.5}, "what": "one periodic stack of amorphous B₁O₀.₆N₀.₆ and GaN(0001), with two interfaces", "formula": "Ga120B69H18N165O45", "method": "Quenched from the melt with the learned potential PET-MAD, and partly relaxed in r²SCAN with the channel's inner planes held. The barriers use this stack's line-up, HSE06 edges for the channel, and dielectric-dependent PBE0 edges for the vibrating glass. The channel is two mirrored halves, whose backs are capped with hydrogen and face each other across a gap.", "check_against_measurements": {"summary": "Barriers for holes were compared with 18 photoemission values from three groups, mostly of simple oxides on GaN. A change of insulator within one group's values was 0.63 eV off, against 1.03 eV for predicting no change, but among the metal oxides alone it was hardly better than predicting no change. Barriers for electrons failed the same check (1.6 eV off, no better than no change), and oxynitrides, the interface's own dipole and the other properties are unchecked.", "properties": {"barrier for holes": {"bar": "missed, with an error in a change of 0.63 eV, where 0.5 was allowed and predicting no change gives 1.03", "least_change_taken_as_resolved": "0.65 eV"}}, "failed": {"barrier for electrons": "an error in a change of 1.63 eV, against a bar of 0.50 and 1.60 for predicting no change"}}, "known_limit": "Against 12 measured cases on GaN and SiC, ten of this method's conduction edges were within about 0.8 eV, as often high as low. MgO's was about 3 eV too low, and that of an oxide of Al and Ti 1.5 eV too high. So a change in the barrier for electrons between insulators was no better than predicting none.", "caveats": ["By our own rule, a cell is partly crystallised if its cations' strongest Bragg peak is over half a perfect crystal's. Glassy ones have 0.15 to 0.4 of it, and some lie between.", "The hybrid's gaps of these glasses can miss those of real films by about 2 eV either way. Silica's is 9.9 eV against a measured 8.9 (Afanas'ev and Stesmans, 2000), and MgO's barriers on GaN are 2.3 eV for holes and 0.1 for electrons, against a measured 1.2 and 2.8 (Supardan and colleagues, 2019)."], "quench_ps": 13.8, "partly_crystallised": false, "strongest_bragg_peak_of_the_cations": 0.135, "barriers_ev": {"electrons": null, "holes": null}, "r2scan_gap_at_one_k_point_ev": 0.093, "largest_force_left_ev_angstrom": 0.166, "structure_from_learned_potential": {"lattice_angstrom": [[9.567, 5.524, 0.0], [-9.567, 5.524, 0.0], [0.0, 0.0, 49.523]], "sites_fractional": [["Ga", 0.9948, 0.4953, 0.5662], ["Ga", 0.1578, 0.8164, 0.5697], ["Ga", 0.9967, 0.9982, 0.567], ["Ga", 0.1611, 0.3367, 0.5641], ["Ga", 0.3349, 0.6673, 0.5638], ["Ga", 0.3292, 0.1601, 0.5608], ["Ga", 0.4932, 0.5025, 0.5616], ["Ga", 0.6625, 0.8437, 0.5677], ["Ga", 0.5135, 0.9994, 0.5649], ["Ga", 0.6655, 0.34, 0.5633], ["Ga", 0.8265, 0.6801, 0.5661], ["Ga", 0.8331, 0.1729, 0.5662], ["N", 0.1634, 0.6599, 0.5531], ["N", 0.3327, 0.992, 0.5569], ["N", 0.1648, 0.1664, 0.5542], ["N", 0.3289, 0.4996, 0.5508], ["N", 0.4972, 0.833, 0.5502], ["N", 0.4949, 0.3318, 0.5535], ["N", 0.6574, 0.6712, 0.5528], ["N", 0.8332, 0.0038, 0.554], ["N", 0.6653, 0.1738, 0.5529], ["N", 0.8285, 0.5092, 0.5542], ["N", 0.0038, 0.8342, 0.5538], ["N", 0.9948, 0.3326, 0.5517], ["Ga", 0.1664, 0.6658, 0.514], ["Ga", 0.3325, 0.9958, 0.5143], ["Ga", 0.1643, 0.1662, 0.5135], ["Ga", 0.3323, 0.5007, 0.5124], ["Ga", 0.5002, 0.8325, 0.5124], ["Ga", 0.5002, 0.3338, 0.5125], ["Ga", 0.6666, 0.6689, 0.5135], ["Ga", 0.8328, 0.9999, 0.5144], ["Ga", 0.6671, 0.1669, 0.5133], ["Ga", 0.8342, 0.5026, 0.514], ["Ga", 0.0012, 0.8335, 0.5145], ["Ga", 0.9989, 0.3334, 0.5132], ["N", 0.0, 0.5, 0.5012], ["N", 0.1667, 0.8333, 0.5012], ["N", 0.0, 0.0, 0.5012], ["N", 0.1667, 0.3333, 0.5012], ["N", 0.3333, 0.6667, 0.5012], ["N", 0.3333, 0.1667, 0.5012], ["N", 0.5, 0.5, 0.5012], ["N", 0.6667, 0.8333, 0.5012], ["N", 0.5, 0.0, 0.5012], ["N", 0.6667, 0.3333, 0.5012], ["N", 0.8333, 0.6667, 0.5012], ["N", 0.8333, 0.1667, 0.5012], ["Ga", 0.0, 0.5, 0.4617], ["Ga", 0.1667, 0.8333, 0.4617], ["Ga", 0.0, 0.0, 0.4617], ["Ga", 0.1667, 0.3333, 0.4617], ["Ga", 0.3333, 0.6667, 0.4617], ["Ga", 0.3333, 0.1667, 0.4617], ["Ga", 0.5, 0.5, 0.4617], ["Ga", 0.6667, 0.8333, 0.4617], ["Ga", 0.5, 0.0, 0.4617], ["Ga", 0.6667, 0.3333, 0.4617], ["Ga", 0.8333, 0.6667, 0.4617], ["Ga", 0.8333, 0.1667, 0.4617], ["N", 0.1667, 0.6667, 0.4487], ["N", 0.3333, 1.0, 0.4487], ["N", 0.1667, 0.1667, 0.4487], ["N", 0.3333, 0.5, 0.4487], ["N", 0.5, 0.8333, 0.4487], ["N", 0.5, 0.3333, 0.4487], ["N", 0.6667, 0.6667, 0.4487], ["N", 0.8333, 1.0, 0.4487], ["N", 0.6667, 0.1667, 0.4487], ["N", 0.8333, 0.5, 0.4487], ["N", 0.0, 0.8333, 0.4487], ["N", 1.0, 0.3333, 0.4487], ["Ga", 0.1667, 0.6667, 0.4092], ["Ga", 0.3333, 1.0, 0.4092], ["Ga", 0.1667, 0.1667, 0.4092], ["Ga", 0.3333, 0.5, 0.4092], ["Ga", 0.5, 0.8333, 0.4092], ["Ga", 0.5, 0.3333, 0.4092], ["Ga", 0.6667, 0.6667, 0.4092], ["Ga", 0.8333, 1.0, 0.4092], ["Ga", 0.6667, 0.1667, 0.4092], ["Ga", 0.8333, 0.5, 0.4092], ["Ga", 0.0, 0.8333, 0.4092], ["Ga", 1.0, 0.3333, 0.4092], ["N", 0.0, 0.5, 0.3963], ["N", 0.1667, 0.8333, 0.3963], ["N", 0.0, 0.0, 0.3963], ["N", 0.1667, 0.3333, 0.3963], ["N", 0.3333, 0.6667, 0.3963], ["N", 0.3333, 0.1667, 0.3963], ["N", 0.5, 0.5, 0.3963], ["N", 0.6667, 0.8333, 0.3963], ["N", 0.5, 0.0, 0.3963], ["N", 0.6667, 0.3333, 0.3963], ["N", 0.8333, 0.6667, 0.3963], ["N", 0.8333, 0.1667, 0.3963], ["Ga", 0.0, 0.5, 0.3568], ["Ga", 0.1667, 0.8333, 0.3568], ["Ga", 0.0, 0.0, 0.3568], ["Ga", 0.1667, 0.3333, 0.3568], ["Ga", 0.3333, 0.6667, 0.3568], ["Ga", 0.3333, 0.1667, 0.3568], ["Ga", 0.5, 0.5, 0.3568], ["Ga", 0.6667, 0.8333, 0.3568], ["Ga", 0.5, 0.0, 0.3568], ["Ga", 0.6667, 0.3333, 0.3568], ["Ga", 0.8333, 0.6667, 0.3568], ["Ga", 0.8333, 0.1667, 0.3568], ["N", 0.1667, 0.6667, 0.3439], ["N", 0.3333, 1.0, 0.3439], ["N", 0.1667, 0.1667, 0.3439], ["N", 0.3333, 0.5, 0.3439], ["N", 0.5, 0.8333, 0.3439], ["N", 0.5, 0.3333, 0.3439], ["N", 0.6667, 0.6667, 0.3439], ["N", 0.8333, 1.0, 0.3439], ["N", 0.6667, 0.1667, 0.3439], ["N", 0.8333, 0.5, 0.3439], ["N", 0.0, 0.8333, 0.3439], ["N", 1.0, 0.3333, 0.3439], ["H", 0.3333, 1.0, 0.3233], ["H", 0.1667, 0.1667, 0.3233], ["H", 0.3333, 0.5, 0.3233], ["H", 0.5, 0.8333, 0.3233], ["H", 0.6667, 0.6667, 0.3233], ["H", 0.6667, 0.1667, 0.3233], ["H", 0.8333, 0.5, 0.3233], ["H", 0.0, 0.8333, 0.3233], ["H", 1.0, 0.3333, 0.3233], ["Ga", 0.003, 0.4967, 0.0081], ["Ga", 0.1643, 0.8268, 0.0011], ["Ga", 0.0005, 0.9943, 0.9993], ["Ga", 0.1654, 0.3338, 0.9974], ["Ga", 0.3405, 0.6665, 0.0008], ["Ga", 0.3386, 0.16, 0.9983], ["Ga", 0.5047, 0.5014, 0.002], ["Ga", 0.6718, 0.8364, 0.0024], ["Ga", 0.4936, 0.9894, 0.9995], ["Ga", 0.67, 0.325, 0.9993], ["Ga", 0.8377, 0.6699, 0.9996], ["Ga", 0.8325, 0.1617, 0.002], ["N", 0.172, 0.6636, 0.0138], ["N", 0.3289, 0.9936, 0.0136], ["N", 0.1707, 0.1669, 0.0098], ["N", 0.333, 0.4946, 0.0127], ["N", 0.5037, 0.8336, 0.015], ["N", 0.5043, 0.3317, 0.0111], ["N", 0.6723, 0.6664, 0.014], ["N", 0.8392, 0.0001, 0.0138], ["N", 0.6616, 0.1581, 0.0131], ["N", 0.8343, 0.4983, 0.0124], ["N", 0.0025, 0.8322, 0.0142], ["N", 0.0025, 0.33, 0.0148], ["Ga", 0.1697, 0.6687, 0.0536], ["Ga", 0.3332, 0.9996, 0.0525], ["Ga", 0.1675, 0.1668, 0.051], ["Ga", 0.3325, 0.499, 0.0522], ["Ga", 0.5007, 0.8343, 0.0532], ["Ga", 0.5001, 0.3326, 0.0519], ["Ga", 0.6678, 0.667, 0.053], ["Ga", 0.8343, 0.9996, 0.0529], ["Ga", 0.6651, 0.1648, 0.0524], ["Ga", 0.8314, 0.5001, 0.053], ["Ga", 0.0004, 0.8337, 0.0528], ["Ga", 0.0009, 0.3312, 0.0539], ["N", 0.0, 0.5, 0.0654], ["N", 0.1667, 0.8333, 0.0654], ["N", 0.0, 0.0, 0.0654], ["N", 0.1667, 0.3333, 0.0654], ["N", 0.3333, 0.6667, 0.0654], ["N", 0.3333, 0.1667, 0.0654], ["N", 0.5, 0.5, 0.0654], ["N", 0.6667, 0.8333, 0.0654], ["N", 0.5, 0.0, 0.0654], ["N", 0.6667, 0.3333, 0.0654], ["N", 0.8333, 0.6667, 0.0654], ["N", 0.8333, 0.1667, 0.0654], ["Ga", 0.0, 0.5, 0.1049], ["Ga", 0.1667, 0.8333, 0.1049], ["Ga", 0.0, 0.0, 0.1049], ["Ga", 0.1667, 0.3333, 0.1049], ["Ga", 0.3333, 0.6667, 0.1049], ["Ga", 0.3333, 0.1667, 0.1049], ["Ga", 0.5, 0.5, 0.1049], ["Ga", 0.6667, 0.8333, 0.1049], ["Ga", 0.5, 0.0, 0.1049], ["Ga", 0.6667, 0.3333, 0.1049], ["Ga", 0.8333, 0.6667, 0.1049], ["Ga", 0.8333, 0.1667, 0.1049], ["N", 0.1667, 0.6667, 0.1178], ["N", 0.3333, 1.0, 0.1178], ["N", 0.1667, 0.1667, 0.1178], ["N", 0.3333, 0.5, 0.1178], ["N", 0.5, 0.8333, 0.1178], ["N", 0.5, 0.3333, 0.1178], ["N", 0.6667, 0.6667, 0.1178], ["N", 0.8333, 1.0, 0.1178], ["N", 0.6667, 0.1667, 0.1178], ["N", 0.8333, 0.5, 0.1178], ["N", 0.0, 0.8333, 0.1178], ["N", 1.0, 0.3333, 0.1178], ["Ga", 0.1667, 0.6667, 0.1573], ["Ga", 0.3333, 1.0, 0.1573], ["Ga", 0.1667, 0.1667, 0.1573], ["Ga", 0.3333, 0.5, 0.1573], ["Ga", 0.5, 0.8333, 0.1573], ["Ga", 0.5, 0.3333, 0.1573], ["Ga", 0.6667, 0.6667, 0.1573], ["Ga", 0.8333, 1.0, 0.1573], ["Ga", 0.6667, 0.1667, 0.1573], ["Ga", 0.8333, 0.5, 0.1573], ["Ga", 0.0, 0.8333, 0.1573], ["Ga", 1.0, 0.3333, 0.1573], ["N", 0.0, 0.5, 0.1703], ["N", 0.1667, 0.8333, 0.1703], ["N", 0.0, 0.0, 0.1703], ["N", 0.1667, 0.3333, 0.1703], ["N", 0.3333, 0.6667, 0.1703], ["N", 0.3333, 0.1667, 0.1703], ["N", 0.5, 0.5, 0.1703], ["N", 0.6667, 0.8333, 0.1703], ["N", 0.5, 0.0, 0.1703], ["N", 0.6667, 0.3333, 0.1703], ["N", 0.8333, 0.6667, 0.1703], ["N", 0.8333, 0.1667, 0.1703], ["Ga", 0.0, 0.5, 0.2098], ["Ga", 0.1667, 0.8333, 0.2098], ["Ga", 0.0, 0.0, 0.2098], ["Ga", 0.1667, 0.3333, 0.2098], ["Ga", 0.3333, 0.6667, 0.2098], ["Ga", 0.3333, 0.1667, 0.2098], ["Ga", 0.5, 0.5, 0.2098], ["Ga", 0.6667, 0.8333, 0.2098], ["Ga", 0.5, 0.0, 0.2098], ["Ga", 0.6667, 0.3333, 0.2098], ["Ga", 0.8333, 0.6667, 0.2098], ["Ga", 0.8333, 0.1667, 0.2098], ["N", 0.1667, 0.6667, 0.2227], ["N", 0.3333, 1.0, 0.2227], ["N", 0.1667, 0.1667, 0.2227], ["N", 0.3333, 0.5, 0.2227], ["N", 0.5, 0.8333, 0.2227], ["N", 0.5, 0.3333, 0.2227], ["N", 0.6667, 0.6667, 0.2227], ["N", 0.8333, 1.0, 0.2227], ["N", 0.6667, 0.1667, 0.2227], ["N", 0.8333, 0.5, 0.2227], ["N", 0.0, 0.8333, 0.2227], ["N", 1.0, 0.3333, 0.2227], ["H", 0.3333, 1.0, 0.2433], ["H", 0.1667, 0.1667, 0.2433], ["H", 0.3333, 0.5, 0.2433], ["H", 0.5, 0.8333, 0.2433], ["H", 0.6667, 0.6667, 0.2433], ["H", 0.6667, 0.1667, 0.2433], ["H", 0.8333, 0.5, 0.2433], ["H", 0.0, 0.8333, 0.2433], ["H", 1.0, 0.3333, 0.2433], ["B", 0.9589, 0.7915, 0.8387], ["N", 0.8516, 0.8167, 0.9209], ["N", 0.8571, 0.2051, 0.9657], ["O", 0.2147, 0.5619, 0.7944], ["B", 0.9097, 0.4529, 0.7555], ["O", 0.3711, 0.4607, 0.6844], ["O", 0.0167, 0.3444, 0.6364], ["O", 0.7162, 0.0335, 0.6421], ["B", 0.0671, 0.4369, 0.7254], ["B", 0.9484, 0.733, 0.6498], ["O", 0.0195, 0.5271, 0.8927], ["O", 0.5249, 0.619, 0.9217], ["O", 0.7979, 0.7513, 0.5983], ["O", 0.5689, 0.5095, 0.7613], ["O", 0.7675, 0.8942, 0.8412], ["B", 0.5917, 0.299, 0.6262], ["B", 0.2891, 0.976, 0.7122], ["B", 0.9843, 0.3022, 0.9523], ["B", 0.4179, 0.1368, 0.7554], ["B", 0.2895, 0.2423, 0.925], ["N", 0.384, 0.8928, 0.6187], ["B", 0.1597, 0.7967, 0.6739], ["B", 0.3302, 0.862, 0.7918], ["O", 0.0149, 0.4797, 0.7045], ["N", 0.3941, 0.6975, 0.9641], ["B", 0.5361, 0.5256, 0.939], ["B", 0.3903, 0.4716, 0.6578], ["N", 0.1266, 0.3575, 0.96], ["B", 0.7259, 0.0655, 0.6152], ["N", 0.898, 0.1022, 0.7271], ["N", 0.8496, 0.741, 0.8233], ["B", 0.1477, 0.3907, 0.6278], ["N", 0.3156, 0.4871, 0.833], ["O", 0.3644, 0.7849, 0.7767], ["B", 0.3248, 0.4647, 0.6112], ["B", 0.2914, 0.8657, 0.9144], ["B", 0.9022, 0.8544, 0.6139], ["O", 0.4096, 0.7053, 0.5993], ["B", 0.2665, 0.4598, 0.8899], ["B", 0.3926, 0.8154, 0.9517], ["N", 0.3279, 0.0768, 0.7314], ["N", 0.5152, 0.471, 0.6468], ["B", 0.5234, 0.6397, 0.8951], ["B", 0.7802, 0.3279, 0.7981], ["B", 0.4211, 0.5844, 0.8498], ["B", 0.2278, 0.4018, 0.9389], ["N", 0.7026, 0.3187, 0.9607], ["N", 0.1684, 0.7934, 0.8964], ["O", 0.3348, 0.3679, 0.9392], ["N", 0.0943, 0.3442, 0.8242], ["N", 0.6399, 0.215, 0.865], ["N", 0.3519, 0.0109, 0.9203], ["B", 0.5736, 0.4101, 0.6649], ["N", 0.8606, 0.1253, 0.8218], ["B", 0.8736, 0.8777, 0.768], ["B", 0.9476, 0.2811, 0.8207], ["B", 0.6374, 0.222, 0.8386], ["B", 0.6534, 0.7792, 0.8556], ["N", 0.2531, 0.0308, 0.877], ["N", 0.1251, 0.7387, 0.606], ["N", 0.1597, 0.1853, 0.734], ["B", 0.525, 0.703, 0.9629], ["O", 0.8432, 0.1329, 0.7738], ["B", 0.778, 0.0544, 0.6663], ["O", 0.2202, 0.4628, 0.9153], ["B", 0.6849, 0.6249, 0.7616], ["B", 0.2281, 0.3321, 0.7278], ["N", 0.6449, 0.229, 0.8113], ["O", 0.7119, 0.037, 0.691], ["B", 0.33, 0.6424, 0.7769], ["O", 0.6194, 0.4131, 0.6086], ["N", 0.516, 0.166, 0.6147], ["O", 0.9181, 0.6132, 0.6354], ["O", 0.9935, 0.9825, 0.6037], ["N", 0.5593, 0.415, 0.6933], ["B", 0.1903, 0.3783, 0.8461], ["O", 0.8983, 0.3673, 0.8136], ["B", 0.8232, 0.1415, 0.7463], ["B", 0.9642, 0.4744, 0.9182], ["N", 0.6079, 0.4563, 0.9328], ["B", 0.2106, 0.4748, 0.8131], ["N", 0.4025, 0.5635, 0.8788], ["O", 0.6262, 0.3214, 0.731], ["N", 0.8734, 0.6934, 0.9618], ["N", 0.1911, 0.3909, 0.5996], ["N", 0.2471, 0.8826, 0.6942], ["N", 0.5448, 0.1526, 0.7655], ["N", 0.3941, 0.5862, 0.7627], ["B", 0.444, 0.4294, 0.7034], ["B", 0.3331, 0.0979, 0.9011], ["O", 0.0205, 0.7606, 0.6735], ["O", 0.5219, 0.5676, 0.9656], ["O", 0.1246, 0.7574, 0.9653], ["N", 0.9164, 0.3516, 0.9316], ["B", 0.82, 0.8481, 0.8173], ["B", 0.709, 0.1451, 0.8701], ["B", 0.9064, 0.4994, 0.7116], ["B", 0.8484, 0.0798, 0.7002], ["B", 0.6762, 0.2606, 0.751], ["O", 0.3746, 0.1405, 0.9621], ["B", 0.0137, 0.0875, 0.738], ["O", 0.3791, 0.2354, 0.9067], ["O", 0.7463, 0.1948, 0.7368], ["N", 0.3809, 0.4036, 0.7296], ["B", 0.2312, 0.7904, 0.626], ["O", 0.1716, 0.356, 0.8731], ["O", 0.1993, 0.8421, 0.8016], ["B", 0.6552, 0.3899, 0.946], ["O", 0.6202, 0.3273, 0.6528], ["O", 0.9016, 0.5432, 0.7375], ["B", 0.5393, 0.4667, 0.6192], ["N", 0.4181, 0.0029, 0.8034], ["O", 0.5414, 0.7007, 0.84], ["B", 0.764, 0.7928, 0.9025], ["N", 0.772, 0.0718, 0.8709], ["N", 0.0723, 0.8658, 0.8544], ["B", 0.068, 0.657, 0.9037], ["O", 0.0172, 0.4247, 0.7515], ["O", 0.9931, 0.6151, 0.9288], ["B", 0.1529, 0.883, 0.8786], ["N", 0.9711, 0.9576, 0.9613], ["N", 0.8256, 0.1977, 0.604], ["O", 0.2113, 0.7539, 0.6524], ["B", 0.0596, 0.0543, 0.9435], ["B", 0.805, 0.2841, 0.9524], ["B", 0.9266, 0.3352, 0.6152], ["N", 0.2923, 0.4671, 0.6391], ["O", 0.3346, 0.1847, 0.7682], ["O", 0.6534, 0.8169, 0.9652], ["O", 0.9135, 0.0917, 0.675], ["O", 0.9134, 0.827, 0.6407], ["B", 0.3926, 0.0412, 0.9495], ["N", 0.7865, 0.3679, 0.7715], ["B", 0.6619, 0.3952, 0.7085], ["N", 0.6157, 0.9468, 0.5978], ["B", 0.4408, 0.5041, 0.7522], ["B", 0.5368, 0.127, 0.7934], ["N", 0.797, 0.7426, 0.7594], ["O", 0.2497, 0.0635, 0.8259], ["O", 0.456, 0.4883, 0.6007], ["B", 0.2836, 0.9789, 0.8111], ["N", 0.9561, 0.4686, 0.6036], ["N", 0.6568, 0.7482, 0.8832], ["B", 0.1968, 0.0093, 0.8504], ["B", 0.2608, 0.1492, 0.744], ["B", 0.8882, 0.8199, 0.9486], ["N", 0.4348, 0.9511, 0.9627], ["O", 0.7921, 0.4567, 0.6959], ["B", 0.8472, 0.0602, 0.7955], ["B", 0.8054, 0.0433, 0.8455], ["N", 0.1485, 0.138, 0.9262], ["O", 0.3321, 0.7821, 0.926], ["B", 0.9978, 0.6948, 0.9546], ["N", 0.8402, 0.9266, 0.7937], ["B", 0.4735, 0.8407, 0.6071], ["B", 0.4496, 0.0339, 0.62], ["O", 0.159, 0.3964, 0.7192], ["O", 0.9882, 0.978, 0.7541], ["B", 0.9982, 0.6038, 0.6155]]}, "structure_after_r2scan": {"lattice_angstrom": [[9.567, 5.524, 0.0], [-9.567, 5.524, 0.0], [0.0, 0.0, 49.523]], "sites_fractional": [["Ga", 0.9969, 0.4943, 0.5668], ["Ga", 0.1573, 0.8144, 0.5687], ["Ga", 0.9955, 0.9928, 0.5672], ["Ga", 0.1598, 0.3357, 0.5647], ["Ga", 0.3379, 0.6679, 0.566], ["Ga", 0.3266, 0.1633, 0.5607], ["Ga", 0.4958, 0.504, 0.5629], ["Ga", 0.669, 0.8479, 0.5684], ["Ga", 0.491, 0.9924, 0.5662], ["Ga", 0.6633, 0.338, 0.5665], ["Ga", 0.8316, 0.6729, 0.567], ["Ga", 0.8321, 0.1699, 0.5671], ["N", 0.1663, 0.6581, 0.5529], ["N", 0.3235, 0.9932, 0.555], ["N", 0.1609, 0.1648, 0.5539], ["N", 0.3315, 0.501, 0.5516], ["N", 0.4997, 0.8369, 0.5515], ["N", 0.4963, 0.3328, 0.5536], ["N", 0.6634, 0.6732, 0.5545], ["N", 0.8363, 0.0046, 0.5534], ["N", 0.6573, 0.1668, 0.5553], ["N", 0.8281, 0.502, 0.5545], ["N", 0.0028, 0.8303, 0.5531], ["N", 0.9939, 0.3314, 0.5517], ["Ga", 0.1668, 0.6651, 0.5142], ["Ga", 0.3317, 0.9964, 0.514], ["Ga", 0.1634, 0.166, 0.5137], ["Ga", 0.3325, 0.5011, 0.5131], ["Ga", 0.5004, 0.8333, 0.5134], ["Ga", 0.5012, 0.3342, 0.5131], ["Ga", 0.6676, 0.6696, 0.5145], ["Ga", 0.8335, 0.0005, 0.5145], ["Ga", 0.6659, 0.1663, 0.5147], ["Ga", 0.8336, 0.5012, 0.5146], ["Ga", 0.001, 0.833, 0.5143], ["Ga", 0.9988, 0.3334, 0.5135], ["N", 0.0, 0.5, 0.5012], ["N", 0.1667, 0.8333, 0.5012], ["N", 0.0, 0.0, 0.5012], ["N", 0.1667, 0.3333, 0.5012], ["N", 0.3333, 0.6667, 0.5012], ["N", 0.3333, 0.1667, 0.5012], ["N", 0.5, 0.5, 0.5012], ["N", 0.6667, 0.8333, 0.5012], ["N", 0.5, 0.0, 0.5012], ["N", 0.6667, 0.3333, 0.5012], ["N", 0.8333, 0.6667, 0.5012], ["N", 0.8333, 0.1667, 0.5012], ["Ga", 0.0, 0.5, 0.4617], ["Ga", 0.1667, 0.8333, 0.4617], ["Ga", 0.0, 0.0, 0.4617], ["Ga", 0.1667, 0.3333, 0.4617], ["Ga", 0.3333, 0.6667, 0.4617], ["Ga", 0.3333, 0.1667, 0.4617], ["Ga", 0.5, 0.5, 0.4617], ["Ga", 0.6667, 0.8333, 0.4617], ["Ga", 0.5, 0.0, 0.4617], ["Ga", 0.6667, 0.3333, 0.4617], ["Ga", 0.8333, 0.6667, 0.4617], ["Ga", 0.8333, 0.1667, 0.4617], ["N", 0.1667, 0.6667, 0.4487], ["N", 0.3333, 1.0, 0.4487], ["N", 0.1667, 0.1667, 0.4487], ["N", 0.3333, 0.5, 0.4487], ["N", 0.5, 0.8333, 0.4487], ["N", 0.5, 0.3333, 0.4487], ["N", 0.6667, 0.6667, 0.4487], ["N", 0.8333, 1.0, 0.4487], ["N", 0.6667, 0.1667, 0.4487], ["N", 0.8333, 0.5, 0.4487], ["N", 0.0, 0.8333, 0.4487], ["N", 1.0, 0.3333, 0.4487], ["Ga", 0.1667, 0.6667, 0.4092], ["Ga", 0.3333, 1.0, 0.4092], ["Ga", 0.1667, 0.1667, 0.4092], ["Ga", 0.3333, 0.5, 0.4092], ["Ga", 0.5, 0.8333, 0.4092], ["Ga", 0.5, 0.3333, 0.4092], ["Ga", 0.6667, 0.6667, 0.4092], ["Ga", 0.8333, 1.0, 0.4092], ["Ga", 0.6667, 0.1667, 0.4092], ["Ga", 0.8333, 0.5, 0.4092], ["Ga", 0.0, 0.8333, 0.4092], ["Ga", 1.0, 0.3333, 0.4092], ["N", 0.0, 0.5, 0.3963], ["N", 0.1667, 0.8333, 0.3963], ["N", 0.0, 0.0, 0.3963], ["N", 0.1667, 0.3333, 0.3963], ["N", 0.3333, 0.6667, 0.3963], ["N", 0.3333, 0.1667, 0.3963], ["N", 0.5, 0.5, 0.3963], ["N", 0.6667, 0.8333, 0.3963], ["N", 0.5, 0.0, 0.3963], ["N", 0.6667, 0.3333, 0.3963], ["N", 0.8333, 0.6667, 0.3963], ["N", 0.8333, 0.1667, 0.3963], ["Ga", 0.0, 0.5, 0.3568], ["Ga", 0.1667, 0.8333, 0.3568], ["Ga", 0.0, 0.0, 0.3568], ["Ga", 0.1667, 0.3333, 0.3568], ["Ga", 0.3333, 0.6667, 0.3568], ["Ga", 0.3333, 0.1667, 0.3568], ["Ga", 0.5, 0.5, 0.3568], ["Ga", 0.6667, 0.8333, 0.3568], ["Ga", 0.5, 0.0, 0.3568], ["Ga", 0.6667, 0.3333, 0.3568], ["Ga", 0.8333, 0.6667, 0.3568], ["Ga", 0.8333, 0.1667, 0.3568], ["N", 0.1667, 0.6667, 0.3439], ["N", 0.3333, 1.0, 0.3439], ["N", 0.1667, 0.1667, 0.3439], ["N", 0.3333, 0.5, 0.3439], ["N", 0.5, 0.8333, 0.3439], ["N", 0.5, 0.3333, 0.3439], ["N", 0.6667, 0.6667, 0.3439], ["N", 0.8333, 1.0, 0.3439], ["N", 0.6667, 0.1667, 0.3439], ["N", 0.8333, 0.5, 0.3439], ["N", 0.0, 0.8333, 0.3439], ["N", 1.0, 0.3333, 0.3439], ["H", 0.3333, 1.0, 0.3233], ["H", 0.1667, 0.1667, 0.3233], ["H", 0.3333, 0.5, 0.3233], ["H", 0.5, 0.8333, 0.3233], ["H", 0.6667, 0.6667, 0.3233], ["H", 0.6667, 0.1667, 0.3233], ["H", 0.8333, 0.5, 0.3233], ["H", 0.0, 0.8333, 0.3233], ["H", 1.0, 0.3333, 0.3233], ["Ga", 0.0049, 0.4997, 0.007], ["Ga", 0.1636, 0.8272, 0.001], ["Ga", 0.0006, 0.9965, 0.999], ["Ga", 0.1661, 0.3385, 0.9975], ["Ga", 0.3416, 0.6691, 0.9999], ["Ga", 0.3378, 0.1625, 0.9985], ["Ga", 0.5049, 0.5038, 0.0017], ["Ga", 0.6711, 0.8379, 0.0017], ["Ga", 0.4927, 0.9921, 0.9989], ["Ga", 0.6706, 0.3273, 0.9985], ["Ga", 0.8377, 0.6728, 0.9992], ["Ga", 0.8335, 0.1649, 0.0014], ["N", 0.1739, 0.6657, 0.014], ["N", 0.3281, 0.9952, 0.0136], ["N", 0.1703, 0.1699, 0.0099], ["N", 0.3339, 0.4981, 0.0129], ["N", 0.5041, 0.8364, 0.0146], ["N", 0.5052, 0.3342, 0.0112], ["N", 0.6724, 0.6686, 0.0139], ["N", 0.8385, 0.0017, 0.0135], ["N", 0.662, 0.1603, 0.0128], ["N", 0.8354, 0.5007, 0.0122], ["N", 0.003, 0.8348, 0.0142], ["N", 0.0028, 0.3326, 0.0149], ["Ga", 0.1698, 0.6685, 0.0533], ["Ga", 0.3329, 0.9995, 0.0523], ["Ga", 0.1673, 0.1672, 0.0508], ["Ga", 0.3324, 0.4995, 0.0521], ["Ga", 0.5007, 0.8346, 0.0528], ["Ga", 0.5005, 0.3331, 0.0516], ["Ga", 0.6679, 0.6674, 0.0527], ["Ga", 0.834, 0.9998, 0.0525], ["Ga", 0.665, 0.1649, 0.052], ["Ga", 0.8317, 0.5004, 0.0524], ["Ga", 0.0005, 0.8341, 0.0526], ["Ga", 0.0009, 0.3318, 0.0536], ["N", 0.0, 0.5, 0.0654], ["N", 0.1667, 0.8333, 0.0654], ["N", 0.0, 0.0, 0.0654], ["N", 0.1667, 0.3333, 0.0654], ["N", 0.3333, 0.6667, 0.0654], ["N", 0.3333, 0.1667, 0.0654], ["N", 0.5, 0.5, 0.0654], ["N", 0.6667, 0.8333, 0.0654], ["N", 0.5, 0.0, 0.0654], ["N", 0.6667, 0.3333, 0.0654], ["N", 0.8333, 0.6667, 0.0654], ["N", 0.8333, 0.1667, 0.0654], ["Ga", 0.0, 0.5, 0.1049], ["Ga", 0.1667, 0.8333, 0.1049], ["Ga", 0.0, 0.0, 0.1049], ["Ga", 0.1667, 0.3333, 0.1049], ["Ga", 0.3333, 0.6667, 0.1049], ["Ga", 0.3333, 0.1667, 0.1049], ["Ga", 0.5, 0.5, 0.1049], ["Ga", 0.6667, 0.8333, 0.1049], ["Ga", 0.5, 0.0, 0.1049], ["Ga", 0.6667, 0.3333, 0.1049], ["Ga", 0.8333, 0.6667, 0.1049], ["Ga", 0.8333, 0.1667, 0.1049], ["N", 0.1667, 0.6667, 0.1178], ["N", 0.3333, 1.0, 0.1178], ["N", 0.1667, 0.1667, 0.1178], ["N", 0.3333, 0.5, 0.1178], ["N", 0.5, 0.8333, 0.1178], ["N", 0.5, 0.3333, 0.1178], ["N", 0.6667, 0.6667, 0.1178], ["N", 0.8333, 1.0, 0.1178], ["N", 0.6667, 0.1667, 0.1178], ["N", 0.8333, 0.5, 0.1178], ["N", 0.0, 0.8333, 0.1178], ["N", 1.0, 0.3333, 0.1178], ["Ga", 0.1667, 0.6667, 0.1573], ["Ga", 0.3333, 1.0, 0.1573], ["Ga", 0.1667, 0.1667, 0.1573], ["Ga", 0.3333, 0.5, 0.1573], ["Ga", 0.5, 0.8333, 0.1573], ["Ga", 0.5, 0.3333, 0.1573], ["Ga", 0.6667, 0.6667, 0.1573], ["Ga", 0.8333, 1.0, 0.1573], ["Ga", 0.6667, 0.1667, 0.1573], ["Ga", 0.8333, 0.5, 0.1573], ["Ga", 0.0, 0.8333, 0.1573], ["Ga", 1.0, 0.3333, 0.1573], ["N", 0.0, 0.5, 0.1703], ["N", 0.1667, 0.8333, 0.1703], ["N", 0.0, 0.0, 0.1703], ["N", 0.1667, 0.3333, 0.1703], ["N", 0.3333, 0.6667, 0.1703], ["N", 0.3333, 0.1667, 0.1703], ["N", 0.5, 0.5, 0.1703], ["N", 0.6667, 0.8333, 0.1703], ["N", 0.5, 0.0, 0.1703], ["N", 0.6667, 0.3333, 0.1703], ["N", 0.8333, 0.6667, 0.1703], ["N", 0.8333, 0.1667, 0.1703], ["Ga", 0.0, 0.5, 0.2098], ["Ga", 0.1667, 0.8333, 0.2098], ["Ga", 0.0, 0.0, 0.2098], ["Ga", 0.1667, 0.3333, 0.2098], ["Ga", 0.3333, 0.6667, 0.2098], ["Ga", 0.3333, 0.1667, 0.2098], ["Ga", 0.5, 0.5, 0.2098], ["Ga", 0.6667, 0.8333, 0.2098], ["Ga", 0.5, 0.0, 0.2098], ["Ga", 0.6667, 0.3333, 0.2098], ["Ga", 0.8333, 0.6667, 0.2098], ["Ga", 0.8333, 0.1667, 0.2098], ["N", 0.1667, 0.6667, 0.2227], ["N", 0.3333, 1.0, 0.2227], ["N", 0.1667, 0.1667, 0.2227], ["N", 0.3333, 0.5, 0.2227], ["N", 0.5, 0.8333, 0.2227], ["N", 0.5, 0.3333, 0.2227], ["N", 0.6667, 0.6667, 0.2227], ["N", 0.8333, 1.0, 0.2227], ["N", 0.6667, 0.1667, 0.2227], ["N", 0.8333, 0.5, 0.2227], ["N", 0.0, 0.8333, 0.2227], ["N", 1.0, 0.3333, 0.2227], ["H", 0.3333, 1.0, 0.2433], ["H", 0.1667, 0.1667, 0.2433], ["H", 0.3333, 0.5, 0.2433], ["H", 0.5, 0.8333, 0.2433], ["H", 0.6667, 0.6667, 0.2433], ["H", 0.6667, 0.1667, 0.2433], ["H", 0.8333, 0.5, 0.2433], ["H", 0.0, 0.8333, 0.2433], ["H", 1.0, 0.3333, 0.2433], ["B", 0.9498, 0.8035, 0.8386], ["N", 0.8653, 0.8247, 0.9197], ["N", 0.8619, 0.211, 0.9654], ["O", 0.2457, 0.5969, 0.7929], ["B", 0.9388, 0.4983, 0.7609], ["O", 0.3683, 0.4148, 0.6851], ["O", 0.0278, 0.3448, 0.6382], ["O", 0.789, 0.0416, 0.6439], ["B", 0.1058, 0.5011, 0.7303], ["B", 0.0114, 0.7495, 0.6532], ["O", 0.0085, 0.5306, 0.8914], ["O", 0.5329, 0.631, 0.923], ["O", 0.8347, 0.71, 0.6026], ["O", 0.6375, 0.5894, 0.7551], ["O", 0.7719, 0.9341, 0.8436], ["B", 0.6471, 0.3257, 0.6315], ["B", 0.3519, 0.0647, 0.7078], ["B", 0.9887, 0.3132, 0.9522], ["B", 0.4451, 0.1885, 0.7549], ["B", 0.2826, 0.2574, 0.9241], ["N", 0.4279, 0.925, 0.6076], ["B", 0.2389, 0.8748, 0.6716], ["B", 0.3612, 0.8997, 0.7933], ["O", 0.0626, 0.5616, 0.7111], ["N", 0.3959, 0.7046, 0.9632], ["B", 0.5096, 0.5114, 0.9386], ["B", 0.3934, 0.4403, 0.6588], ["N", 0.1321, 0.3783, 0.9608], ["B", 0.7726, 0.0617, 0.6176], ["N", 0.9375, 0.1659, 0.7303], ["N", 0.8373, 0.7702, 0.8252], ["B", 0.1548, 0.3779, 0.6292], ["N", 0.3253, 0.5264, 0.8348], ["O", 0.4106, 0.8283, 0.7804], ["B", 0.3284, 0.4387, 0.6123], ["B", 0.2798, 0.8698, 0.9146], ["B", 0.9265, 0.8326, 0.6154], ["O", 0.4324, 0.7096, 0.5996], ["B", 0.2698, 0.4942, 0.8908], ["B", 0.3883, 0.8203, 0.9511], ["N", 0.3729, 0.154, 0.7285], ["N", 0.5256, 0.4605, 0.6475], ["B", 0.5295, 0.6661, 0.897], ["B", 0.7912, 0.3728, 0.802], ["B", 0.4265, 0.6249, 0.8518], ["B", 0.2314, 0.4293, 0.9392], ["N", 0.7038, 0.3208, 0.9601], ["N", 0.1579, 0.7974, 0.8966], ["O", 0.3398, 0.3919, 0.937], ["N", 0.1042, 0.3874, 0.8245], ["N", 0.6145, 0.2391, 0.8664], ["N", 0.3387, 0.0147, 0.9207], ["B", 0.6147, 0.4433, 0.667], ["N", 0.8704, 0.1698, 0.8253], ["B", 0.9195, 0.9496, 0.7721], ["B", 0.9557, 0.3257, 0.8237], ["B", 0.6279, 0.259, 0.8401], ["B", 0.6578, 0.8199, 0.858], ["N", 0.2392, 0.0341, 0.8774], ["N", 0.156, 0.7498, 0.605], ["N", 0.1987, 0.2535, 0.7347], ["B", 0.5248, 0.7037, 0.9614], ["O", 0.8691, 0.183, 0.777], ["B", 0.8461, 0.0967, 0.6682], ["O", 0.2216, 0.4929, 0.9167], ["B", 0.7519, 0.7045, 0.7592], ["B", 0.2713, 0.4013, 0.7292], ["N", 0.65, 0.2763, 0.8131], ["O", 0.7911, 0.1431, 0.6882], ["B", 0.373, 0.6857, 0.7792], ["O", 0.6375, 0.4091, 0.6095], ["N", 0.5857, 0.1851, 0.6245], ["O", 0.9894, 0.6257, 0.6417], ["O", 0.9898, 0.962, 0.6033], ["N", 0.6054, 0.469, 0.6945], ["B", 0.1965, 0.419, 0.8469], ["O", 0.9019, 0.4114, 0.8199], ["B", 0.8538, 0.1947, 0.7493], ["B", 0.9625, 0.4778, 0.9171], ["N", 0.5894, 0.4465, 0.9343], ["B", 0.2278, 0.5127, 0.8132], ["N", 0.4069, 0.5987, 0.8809], ["O", 0.675, 0.3829, 0.7323], ["N", 0.8715, 0.6976, 0.9615], ["N", 0.1954, 0.3797, 0.6004], ["N", 0.3313, 0.9794, 0.6886], ["N", 0.5686, 0.2048, 0.7661], ["N", 0.4494, 0.6372, 0.7666], ["B", 0.4748, 0.4532, 0.7044], ["B", 0.3194, 0.1015, 0.9012], ["O", 0.0969, 0.8039, 0.675], ["O", 0.5126, 0.5656, 0.9661], ["O", 0.1154, 0.7448, 0.9663], ["N", 0.9193, 0.3564, 0.931], ["B", 0.824, 0.8879, 0.8197], ["B", 0.6849, 0.17, 0.871], ["B", 0.9564, 0.5835, 0.7191], ["B", 0.903, 0.1458, 0.7027], ["B", 0.7066, 0.3101, 0.7529], ["O", 0.3703, 0.1458, 0.9626], ["B", 0.0554, 0.1592, 0.7419], ["O", 0.3655, 0.2397, 0.9065], ["O", 0.7716, 0.2397, 0.7394], ["N", 0.4259, 0.4689, 0.7299], ["B", 0.2758, 0.8313, 0.6212], ["O", 0.1742, 0.3937, 0.8739], ["O", 0.2257, 0.863, 0.8034], ["B", 0.6471, 0.3858, 0.9454], ["O", 0.6898, 0.3839, 0.656], ["O", 0.9425, 0.6053, 0.746], ["B", 0.5488, 0.4539, 0.62], ["N", 0.4345, 0.0456, 0.8029], ["O", 0.5429, 0.7466, 0.8428], ["B", 0.7737, 0.8123, 0.9028], ["N", 0.7516, 0.1006, 0.8721], ["N", 0.0691, 0.8671, 0.8532], ["B", 0.0588, 0.6601, 0.9029], ["O", 0.0396, 0.4626, 0.7551], ["O", 0.9868, 0.6151, 0.9285], ["B", 0.1432, 0.8851, 0.8781], ["N", 0.9733, 0.9619, 0.9611], ["N", 0.8509, 0.1982, 0.6044], ["O", 0.2916, 0.8428, 0.6479], ["B", 0.0545, 0.0655, 0.9434], ["B", 0.8074, 0.2878, 0.9518], ["B", 0.9454, 0.3377, 0.6157], ["N", 0.2965, 0.4378, 0.6401], ["O", 0.3503, 0.2174, 0.7688], ["O", 0.6546, 0.8164, 0.9648], ["O", 0.9615, 0.1047, 0.6813], ["O", 0.9601, 0.8272, 0.6419], ["B", 0.3849, 0.0455, 0.9494], ["N", 0.8111, 0.4098, 0.7752], ["B", 0.7145, 0.4701, 0.7117], ["N", 0.6609, 0.9318, 0.6027], ["B", 0.4991, 0.5687, 0.7516], ["B", 0.5507, 0.1748, 0.7938], ["N", 0.8669, 0.821, 0.7603], ["O", 0.2489, 0.0762, 0.8266], ["O", 0.4588, 0.4662, 0.6013], ["B", 0.296, 0.0034, 0.8115], ["N", 0.9788, 0.475, 0.6046], ["N", 0.6621, 0.7778, 0.8852], ["B", 0.1909, 0.014, 0.8501], ["B", 0.2936, 0.2079, 0.7434], ["B", 0.8917, 0.825, 0.9478], ["N", 0.4292, 0.9552, 0.9625], ["O", 0.8489, 0.5597, 0.7023], ["B", 0.8672, 0.1089, 0.7989], ["B", 0.8031, 0.0819, 0.8477], ["N", 0.1413, 0.1642, 0.9282], ["O", 0.3228, 0.7868, 0.926], ["B", 0.9916, 0.6906, 0.9544], ["N", 0.862, 0.9763, 0.7972], ["B", 0.5128, 0.8476, 0.6061], ["B", 0.506, 0.0574, 0.6195], ["O", 0.2097, 0.4774, 0.7237], ["O", 0.0354, 0.0662, 0.7616], ["B", 0.0383, 0.6132, 0.6175]]}, "definitions": "The barrier for holes is the channel's valence edge less the insulator's, and that for electrons is the insulator's conduction edge less the channel's. By our own rule, the glass's valence edge passes over one filled level for every 20 anions, which in oxides usually puts it 0.2 to 0.7 eV under the highest, and with nitrogen can put it further. Its conduction edge passes over up to as many empty levels that are spread over fewer than ten atoms.", "notes_on_the_results": {"why_null": "Most of this design's stacks have no gap, so charge can cross their interfaces and pin the line-up. The mean barriers are left null, as are those of each stack with no gap."}, "run_times": ["r²SCAN and HSE06 on the channel's crystal (4 atoms): 11 s on 16 vCPUs (Intel Xeon).", "melt, quench and vibrations of the glass with PET-MAD, 6 runs (143 atoms): 3,389 to 4,560 s each on 4 vCPUs (AMD EPYC).", "r²SCAN relaxation of the glass in the DFT code, 6 runs (143 atoms): 222 to 706 s each on 16 vCPUs (AMD EPYC).", "levels of the glass in the DFT code, once with HSE06 and twice with dielectric-dependent PBE0, 6 runs (143 atoms): 237 to 457 s each on 16 vCPUs (AMD EPYC, Intel Xeon).", "melt and quench of the insulator on the channel with PET-MAD, 10 runs (327 atoms): 927 to 4,980 s each on 16 vCPUs (AMD EPYC, Intel Xeon).", "r²SCAN relaxation of the stack in the DFT code, 10 runs (417 atoms): 541 to 2,283 s each on 16 vCPUs (AMD EPYC, Intel Xeon)."]}